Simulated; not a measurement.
{"formula": "Mg2HfFeRh4", "space_group": "P4/mmm", "property": "magnetocrystalline anisotropy and orbital moments", "method": {"name": "r²SCAN with spin–orbit coupling, in the projected form, by second variation, summed by tetrahedra", "program": "dft", "known_error": "On 20 ferromagnetic metals in our tests, given their measured structures and orders, it had the measured easy direction for 16 and the anisotropy constant within a factor of two for 10, but another order can reverse its sign. r²SCAN has no unique form for spins that can tilt. On 60 random magnets with small cells, in the DFT code but with smearing, older PAW data and coarser k-meshes, the spin–orbit part in its multicollinear form, which we trust less, differed from the projected form's by a median of 21%, and had the other sign for 6. In the projected form, second variation came within 10% of self-consistent runs for 56 of the 58 of those that had both."}, "notes": ["With so heavy an element, second variation can be a third off a self-consistent result.", "The anisotropy is for 0 K, and includes the dipolar energy. We haven't tested the orbital moments against measurements.", "An element's sites are numbered as they come in the structure.", "The remaining notes are on the crystal's structure and ground state.", "r²SCAN puts the magnetic metals Cr, Fe and Co too low in energy beside many of their compounds, so one that has been made can seem unstable, most of all where that element is among its competing phases.", "r²SCAN can give a metal moments that are too large, or that the real one lacks, and can choose the wrong order."], "values": {"anisotropy_constant_MJ_per_m3": -0.43, "anisotropy_energy_meV_per_magnetic_atom": -0.32, "easy_plane_at_right_angles_to": "c", "direction_is_clear_of_the_k_point_error": true, "field_that_turns_it_out_of_the_plane_T": 2.5, "spin_magnetisation_T": 0.43, "orbital_moments_μB": {"spins along c": {"Hf": -0.009, "Fe": 0.057, "Rh": 0.022}, "spins along a": {"Hf": -0.009, "Fe": 0.061, "Rh": 0.022}}}, "structure": {"cell": {"a": 4.373, "c": 6.208}, "sites": [["Mg", "1a", 0, 0, 0], ["Mg", "1d", 0.5, 0.5, 0.5], ["Hf", "1b", 0, 0, 0.5], ["Fe", "1c", 0.5, 0.5, 0], ["Rh", "4i", 0, 0.5, 0.2403]], "relaxed_in": "r²SCAN", "starting_structure": "a calculated one from the Open Quantum Materials Database"}, "ground_state": {"method": "r²SCAN", "program": "dft", "energy_above_hull_meV_per_atom": 12, "magnetic_order": "ferromagnetic"}, "notes_on_the_results": {"notes": ["Spin–orbit coupling is added to the collinear state by second variation. In r²SCAN the spin moments within atomic spheres are Mg1 −0.03, Hf −0.10, Fe 3.48, Rh 0.35 μB. The magnetic atoms are taken to be those of Fe.", "The spins lie in the plane at right angles to c. Along c they cost 0.320 meV per magnetic atom more, so K = −0.43 MJ/m³, to within about 0.02 from the k-points and how they are summed.", "In meV per magnetic atom, the energy along a less that along c is made of −0.309 from spin–orbit coupling in second variation with smearing, +0.007 from removing the smearing and −0.018 from the dipolar fields between the atoms (without a sample's shape). Half the change in each element's spin–orbit energy is Mg +0.000, Hf −0.061, Fe −0.040, Rh −0.202. That splits what two elements cause together equally between them, and would add up to the first part if second order were exact.", "Orbital moments are means over a site's atoms, projected on orthogonalised (Löwdin) atomic orbitals, in second variation, and positive where parallel to the atom's spin.", "As a magnet it has no easy axis, and so no magnetic hardness.", "The dipolar part is summed over the spin density of the run without spin–orbit coupling. It leaves out each atom's field on itself, taking an atom to be all the points that lie nearest to it.", "In its projected form, r²SCAN sees the spin density only along the direction that is being tested, so a tilt of the spins away from that direction has no exchange field.", "The finest k-mesh has 3,456 points. The directions' energies are summed on it by tetrahedra, which have no smearing but converge more slowly with the k-mesh. The density, the spin and orbital moments and the elements' shares have a Gaussian smearing of 0.1 eV. The PAW data and the cutoff, of 561 eV, are the defaults of the DFT code."]}, "run_times": {"this_property": ["r²SCAN single point (8 atoms, 432 k-points, spin-polarised): 20 s on 4 vCPUs (Intel Xeon).", "NumPy and SciPy, dipolar sum over the spin density: 4 s on 4 vCPUs (Intel Xeon).", "r²SCAN single point with force-theorem magnetic anisotropy, continued from the converged state (8 atoms, 432 k-points, 3,456-point k-mesh for the non-self-consistent bands, spin-polarised): 3.1 min on 4 vCPUs (Intel Xeon).", "Together these used 14 vCPU-minutes."]}}